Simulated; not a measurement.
{"formula": "DyCoSi", "space_group": "Pnma", "property": "optical response and colour of a metal", "method": {"name": "r²SCAN", "program": "our DFT code", "known_error": "In our tests on 21 metals, its reflectance near 633 nm missed the measured one by 4 percentage points in the median, but by 19 to 28 in copper, TiN and AuAl₂, and in an earlier test by 38 in VN."}, "notes": ["The spectrum is that of independent particles, without local fields or spin–orbit coupling. The free electrons' damping isn't calculated, but taken as 0.1 eV. The transitions between bands are smeared by 0.1 eV, and their lifetimes, which would smooth peaks and dips, are left out.", "A reflectance is a flat surface's at normal incidence, and the colour is that of its mirror reflection in daylight. They and ε are means over polarisations. The film is free-standing and has that mean ε, and the sunlight is AM1.5G. The sphere is far smaller than the wavelength, and a value for a range is a mean over photon energy.", "These are the figures of the magnetic order that is given, and can change much with that order. The plasma energy and colour can be far off if the moments are false. The 4f electrons of Dy are held in the core, so every transition from or to them is missing.", "The lowest plasmon is taken as the first energy at which ε₁ rises through zero with an ε₂ under 2, or under 5 if that zero is sharp. The strongest peak of energy loss can lie far higher. Over 8 eV ε₁ often grazes zero, so the plasmon can be many eV wide, and another zero could have counted. Its energy hasn't been tested against measurement.", "The remaining notes are on the crystal's structure and ground state.", "A real form can lie above another if it is made at high pressure or temperature. DFT can also misrank two forms, as r²SCAN puts rutile above anatase, and hcp Co above bcc.", "Dy is calculated as trivalent, with its 4f electrons held in the core, so their moment and levels are left out. Its PAW file is pslibrary's, regenerated with an added f projector that was set by agreement with VASP.", "r²SCAN puts the magnetic metals Cr, Fe and Co too low in energy beside many of their compounds, so one that has been made can seem unstable, most of all where that element is among its competing phases.", "r²SCAN can give a metal moments that are too large, or that the real one lacks, and can choose the wrong order."], "caution": "The crystal's structure or ground state is in some doubt; see the notes after the results.", "structure": {"cell": {"a": 6.932, "b": 4.217, "c": 6.779}, "sites": [["Dy", "4c", 0.0233, 0.25, 0.1888], ["Co", "4c", 0.3516, 0.25, 0.9313], ["Si", "4c", 0.1927, 0.25, 0.6073]], "relaxed_in": "r²SCAN", "starting_structure": "a measured one from the Crystallography Open Database"}, "values": {"unscreened_plasma_energy_of_free_electrons_eV": 2.2, "least_unscreened_plasma_energy_over_polarisations_eV": 2.03, "polarisation_of_plasmon_and_onset": "along b", "lowest_plasmon_eV": 16.52, "interband_onset_eV": null, "reflectance_percent": {"450 nm": 45, "550 nm": 48, "633 nm": 45, "650 nm": 44}, "permittivity_at_633_nm": {"ε1": 7.7, "ε2": 15}, "interband_ε2": {"0.5 eV": 40, "0.75 eV": 30, "1 eV": 28, "1.25 eV": 25, "1.5 eV": 20, "2 eV": 16, "3 eV": 14, "5 eV": 9.7}, "colour_CIELAB": {"L*": 74, "a*": -3, "b*": 2, "C*": 3}, "sunlight_absorbed_by_an_opaque_piece_percent": 51, "daylight_through_a_10_nm_film_percent": 26, "width_of_hyperbolic_range_eV": 0.0, "absorption_of_a_small_sphere_in_water_um2_per_um3": {"400 to 700 nm": 13, "700 to 1350 nm": 5.7}, "mean_interband_ε2_from_800_to_2500_nm": 27}, "ground_state": {"method": "r²SCAN", "program": "our DFT code", "energy_above_hull_meV_per_atom": 42, "magnetic_order_without_4f_moments": "antiferromagnetic"}, "notes_on_the_results": {"notes": ["The free electrons' plasma energy is 2.20 eV (2.0 along a, 2.3 along b and 2.3 along c). The plasmon is given for light polarised along b, where the crystal conducts best. That polarisation's ε₁ first rises through zero at 0.38 eV, but with an ε₂ of 57 that is too damped to count as a plasmon. The lowest zero that is sharp, or has little loss, is the plasmon at 16.52 eV.", "For light polarised along b, the ε₂ of the transitions between bands is already over 1 at 0.3 eV, the lowest energy that is looked at, so no onset is given. A clear window, in which it stays under 1 just above the plasmon, is looked for only where the plasmon lies under 5 eV.", "At 633 nm, depending on the polarisation, it reflects 43% along a, 42% along b and 48% along c, a contrast of 6 points.", "The absorption of a small sphere of it in water has no strong, clear peak between 0.5 and 5 eV, but rises to 51 μm² per μm³ by 5 eV. The sphere's plasmon needs ε₁ near −3.5 and a small ε₂.", "From 4.39 eV to 5.36 eV, ε₁ is negative for one polarisation and positive for another, and that is the widest of several such stretches. But to count as hyperbolic it has to be larger in size than ε₂ in both, and no such range is 0.05 eV wide. Within that stretch it comes nearest at 4.94 eV, where ε is −1.1 + 8.8i along a, 1.5 + 11i along b and −1.4 + 10i along c.", "The remaining notes are on the crystal's structure and ground state.", "The crystal lies 42 meV per atom above another structure of this formula, one built by analogy with a form of TbCoSi, in space group P4/nmm."]}, "run_times": {"this_property": ["Our DFT code, r²SCAN single point with independent-particle optics (12 atoms, 450 k-points, 100 empty bands, spin-polarised): 60 min on 16 vCPUs (AMD EPYC)."]}}